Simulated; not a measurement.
{"series": "Responses to fields and strains: Hf0.5Zr0.5O2 with n Sc on cation sites and n P on cation sites, in a cell of 32 formula units, stress-free", "what_changes": "the number n", "about": "These values are gathered from the members' own records, and the series may have further members that aren't given here. A pair of members is compared in the methods that have both. The methods disagree on it if two put it in opposite orders, each by more than any stated margin, and it's otherwise too close to tell if one is within that margin. Signs are counted likewise. A percentage is null where the mean size is within the margin. Agreement between methods doesn't show that they're right.", "quantities": [{"quantity": "the polar phase's mean static permittivity", "methods_and_checks": ["DFT, for one domain at 0 K, from structures that the learned potential PET-MAD proposed. Each functional has its own relaxations. Against measurements, the static permittivity of stress-free cells in r²SCAN+rVV10 had errors of −31 to +145% (8 values) in HfO2 and its alloys and −11 to +27% (6 values) in ZrO2 and its alloys."], "members": [{"member": "n = 0 (Hf16Zr16O64)", "r²SCAN+rVV10": 22.9, "r²SCAN": 23.6, "PBEsol": 24.2, "LDA": 22.7, "HSE06": 22.7}, {"member": "n = 1 (Hf15Zr15ScPO64)", "r²SCAN+rVV10": 23.1, "r²SCAN": 24.0, "PBEsol": 24.5, "LDA": 22.9, "HSE06": 23.3}, {"member": "n = 2 (Hf14Zr14Sc2P2O64)", "note": "Its own record lists a doubt. The polar phase's ions don't respond linearly to strains of ±0.5% in r²SCAN+rVV10, so its linear values may hold only for much smaller ones.", "r²SCAN+rVV10": 24.4, "PBEsol": 25.0, "LDA": 23.4, "HSE06": 29.9}, {"member": "n = 3 (Hf13Zr13Sc3P3O64)", "r²SCAN+rVV10": 23.6, "r²SCAN": 24.2, "PBEsol": 25.6, "LDA": 24.1, "HSE06": 23.5}], "agreement": {"margin": 0.2, "all methods": {"on_each_member's_sign": {"agree": 4, "disagree": 0}, "on_each_pair's_order": {"agree": 3, "disagree": 1, "too_close_to_tell": 2}}, "PBEsol against r²SCAN+rVV10": {"on_each_member's_sign": {"agree": 4, "disagree": 0}, "on_each_pair's_order": {"agree": 4, "disagree": 1, "too_close_to_tell": 1}, "mean_difference": 1.33, "mean_absolute_difference_as_percent_of_the_mean_size": 5.6, "mean_absolute_difference_in_changes_between_members_as_percent_of_their_mean_size": 86.0}, "LDA against r²SCAN+rVV10": {"on_each_member's_sign": {"agree": 4, "disagree": 0}, "on_each_pair's_order": {"agree": 4, "disagree": 1, "too_close_to_tell": 1}, "mean_difference": -0.225, "mean_absolute_difference_as_percent_of_the_mean_size": 2.0, "mean_absolute_difference_in_changes_between_members_as_percent_of_their_mean_size": 90.0}, "HSE06 against r²SCAN+rVV10": {"on_each_member's_sign": {"agree": 4, "disagree": 0}, "on_each_pair's_order": {"agree": 4, "disagree": 0, "too_close_to_tell": 2}, "mean_difference": 1.35, "mean_absolute_difference_as_percent_of_the_mean_size": 6.4, "mean_absolute_difference_in_changes_between_members_as_percent_of_their_mean_size": 348.0}, "r²SCAN against r²SCAN+rVV10": {"on_each_member's_sign": {"agree": 3, "disagree": 0}, "on_each_pair's_order": {"agree": 1, "disagree": 0, "too_close_to_tell": 2}, "mean_difference": 0.733, "mean_absolute_difference_as_percent_of_the_mean_size": 3.2, "mean_absolute_difference_in_changes_between_members_as_percent_of_their_mean_size": 42.9}}}, {"quantity": "the polar phase's e33, in C/m²", "methods_and_checks": ["DFT, for one domain at 0 K, from structures that the learned potential PET-MAD proposed. Each functional has its own relaxations. Signs are for an axis along the polarisation, as counted from the fluorite structure. This quantity wasn't checked against measurements in HfO2 or ZrO2."], "members": [{"member": "n = 0 (Hf16Zr16O64)", "r²SCAN+rVV10": -1.52, "r²SCAN": -1.37, "PBEsol": -1.44, "LDA": -1.61, "HSE06": -1.35}, {"member": "n = 1 (Hf15Zr15ScPO64)", "r²SCAN+rVV10": -1.36, "r²SCAN": -1.27, "PBEsol": -1.27, "LDA": -1.44, "HSE06": -1.26}, {"member": "n = 2 (Hf14Zr14Sc2P2O64)", "note": "Its own record lists a doubt. The polar phase's ions don't respond linearly to strains of ±0.5% in r²SCAN+rVV10, so its linear values may hold only for much smaller ones.", "r²SCAN+rVV10": -0.55, "PBEsol": -0.46, "LDA": -0.7, "HSE06": -0.13}, {"member": "n = 3 (Hf13Zr13Sc3P3O64)", "r²SCAN+rVV10": -0.33, "r²SCAN": -0.21, "PBEsol": -0.23, "LDA": -0.44, "HSE06": -0.15}], "agreement": {"margin": 0.015, "all methods": {"on_each_member's_sign": {"agree": 4, "disagree": 0}, "on_each_pair's_order": {"agree": 5, "disagree": 1}}, "PBEsol against r²SCAN+rVV10": {"on_each_member's_sign": {"agree": 4, "disagree": 0}, "on_each_pair's_order": {"agree": 6, "disagree": 0}, "mean_difference": 0.09, "mean_absolute_difference_as_percent_of_the_mean_size": 9.6, "mean_absolute_difference_in_changes_between_members_as_percent_of_their_mean_size": 1.4}, "LDA against r²SCAN+rVV10": {"on_each_member's_sign": {"agree": 4, "disagree": 0}, "on_each_pair's_order": {"agree": 6, "disagree": 0}, "mean_difference": -0.107, "mean_absolute_difference_as_percent_of_the_mean_size": 11.4, "mean_absolute_difference_in_changes_between_members_as_percent_of_their_mean_size": 5.3}, "HSE06 against r²SCAN+rVV10": {"on_each_member's_sign": {"agree": 4, "disagree": 0}, "on_each_pair's_order": {"agree": 5, "disagree": 1}, "mean_difference": 0.218, "mean_absolute_difference_as_percent_of_the_mean_size": 23.1, "mean_absolute_difference_in_changes_between_members_as_percent_of_their_mean_size": 22.1}, "r²SCAN against r²SCAN+rVV10": {"on_each_member's_sign": {"agree": 3, "disagree": 0}, "on_each_pair's_order": {"agree": 3, "disagree": 0}, "mean_difference": 0.12, "mean_absolute_difference_as_percent_of_the_mean_size": 11.2, "mean_absolute_difference_in_changes_between_members_as_percent_of_their_mean_size": 5.0}}}, {"quantity": "the polar phase's d33 with its plane clamped, in pm/V", "methods_and_checks": ["DFT, for one domain at 0 K, from structures that the learned potential PET-MAD proposed. Each functional has its own relaxations. Signs are for an axis along the polarisation, as counted from the fluorite structure. This quantity wasn't checked against measurements in HfO2 or ZrO2."], "members": [{"member": "n = 0 (Hf16Zr16O64)", "r²SCAN+rVV10": -3.88, "r²SCAN": -3.48, "PBEsol": -3.82, "LDA": -4.16, "HSE06": -3.32}, {"member": "n = 1 (Hf15Zr15ScPO64)", "r²SCAN+rVV10": -3.74, "r²SCAN": -3.5, "PBEsol": -3.62, "LDA": -3.95, "HSE06": -3.42}, {"member": "n = 2 (Hf14Zr14Sc2P2O64)", "note": "Its own record lists a doubt. The polar phase's softest strain has a modulus of 67 GPa in r²SCAN+rVV10, 65 GPa in PBEsol, 72 GPa in LDA and 43 GPa in HSE06, so the constants d that involve it are uncertain. The polar phase's ions don't respond linearly to strains of ±0.5% in r²SCAN+rVV10, so its linear values may hold only for much smaller ones.", "r²SCAN+rVV10": -1.37, "PBEsol": -1.18, "LDA": -1.82, "HSE06": 0.51}, {"member": "n = 3 (Hf13Zr13Sc3P3O64)", "r²SCAN+rVV10": -0.6, "r²SCAN": -0.1, "PBEsol": -0.5, "LDA": -1.19, "HSE06": 0.19}], "agreement": {"margin": 0.05, "all methods": {"on_each_member's_sign": {"agree": 2, "disagree": 2}, "on_each_pair's_order": {"agree": 4, "disagree": 2}}, "PBEsol against r²SCAN+rVV10": {"on_each_member's_sign": {"agree": 4, "disagree": 0}, "on_each_pair's_order": {"agree": 6, "disagree": 0}, "mean_difference": 0.118, "mean_absolute_difference_as_percent_of_the_mean_size": 4.9, "mean_absolute_difference_in_changes_between_members_as_percent_of_their_mean_size": 3.4}, "LDA against r²SCAN+rVV10": {"on_each_member's_sign": {"agree": 4, "disagree": 0}, "on_each_pair's_order": {"agree": 6, "disagree": 0}, "mean_difference": -0.383, "mean_absolute_difference_as_percent_of_the_mean_size": 16.0, "mean_absolute_difference_in_changes_between_members_as_percent_of_their_mean_size": 10.7}, "HSE06 against r²SCAN+rVV10": {"on_each_member's_sign": {"agree": 2, "disagree": 2}, "on_each_pair's_order": {"agree": 4, "disagree": 2}, "mean_difference": 0.888, "mean_absolute_difference_in_changes_between_members_as_percent_of_their_mean_size": 40.2}, "r²SCAN against r²SCAN+rVV10": {"on_each_member's_sign": {"agree": 3, "disagree": 0}, "on_each_pair's_order": {"agree": 2, "disagree": 0, "too_close_to_tell": 1}, "mean_difference": 0.38, "mean_absolute_difference_as_percent_of_the_mean_size": 13.9, "mean_absolute_difference_in_changes_between_members_as_percent_of_their_mean_size": 7.9}}}, {"quantity": "the tetragonal phase's mean static permittivity", "methods_and_checks": ["DFT, for one domain at 0 K, from structures that the learned potential PET-MAD proposed. Each functional has its own relaxations. Against measurements, the static permittivity of stress-free cells in r²SCAN+rVV10 had errors of −31 to +145% (8 values) in HfO2 and its alloys and −11 to +27% (6 values) in ZrO2 and its alloys."], "members": [{"member": "n = 0 (Hf16Zr16O64)", "r²SCAN+rVV10": 60.2, "r²SCAN": 77.3, "PBEsol": 63.4, "LDA": 46.2, "HSE06": 62.9}, {"member": "n = 1 (Hf15Zr15ScPO64)", "r²SCAN+rVV10": 49.1, "r²SCAN": 95.1, "PBEsol": 52.3, "LDA": 40.4, "HSE06": 65.2}, {"member": "n = 2 (Hf14Zr14Sc2P2O64)", "note": "In every method the tetragonal cell has distorted with the cell's own period, and only 43 to 61% of the Hf and Zr that could have eight bonds keep them. That can halve its permittivity. In r²SCAN+rVV10 the tetragonal cell would deform if it were wholly free, so its permittivity is only that of a held cell. The other methods weren't tested for that. The tetragonal phase's ions don't respond linearly to fields of ±1 MV/cm in r²SCAN+rVV10, so its linear values may hold only for much smaller ones.", "PBEsol": 32.3, "LDA": 39.0, "HSE06": 28.1}, {"member": "n = 3 (Hf13Zr13Sc3P3O64)", "note": "In every method the tetragonal cell has distorted with the cell's own period, and only 62 to 69% of the Hf and Zr that could have eight bonds keep them. That can halve its permittivity. In r²SCAN+rVV10 the tetragonal cell would deform if it were wholly free, so its permittivity is only that of a held cell. The other methods weren't tested for that.", "PBEsol": 34.5, "LDA": 32.7, "HSE06": 31.7}]}, {"quantity": "the monoclinic phase's mean static permittivity", "methods_and_checks": ["DFT, for one domain at 0 K, from structures that the learned potential PET-MAD proposed. Each functional has its own relaxations. Against measurements, the static permittivity of stress-free cells in r²SCAN+rVV10 had errors of −31 to +145% (8 values) in HfO2 and its alloys and −11 to +27% (6 values) in ZrO2 and its alloys."], "members": [{"member": "n = 0 (Hf16Zr16O64)", "r²SCAN+rVV10": 18.5, "r²SCAN": 18.8, "PBEsol": 19.4, "LDA": 18.5, "HSE06": 18.1}, {"member": "n = 1 (Hf15Zr15ScPO64)", "r²SCAN+rVV10": 18.6, "r²SCAN": 19.1, "PBEsol": 19.5, "LDA": 18.5, "HSE06": 18.5}, {"member": "n = 2 (Hf14Zr14Sc2P2O64)", "r²SCAN+rVV10": 18.5, "r²SCAN": 19.1, "PBEsol": 19.4, "LDA": 18.2, "HSE06": 18.6}, {"member": "n = 3 (Hf13Zr13Sc3P3O64)", "r²SCAN+rVV10": 17.9, "r²SCAN": 18.6, "PBEsol": 18.8, "LDA": 17.5, "HSE06": 18.2}], "agreement": {"margin": 0.2, "all methods": {"on_each_member's_sign": {"agree": 4, "disagree": 0}, "on_each_pair's_order": {"agree": 2, "disagree": 1, "too_close_to_tell": 3}}, "r²SCAN against r²SCAN+rVV10": {"on_each_member's_sign": {"agree": 4, "disagree": 0}, "on_each_pair's_order": {"agree": 2, "disagree": 0, "too_close_to_tell": 4}, "mean_difference": 0.525, "mean_absolute_difference_as_percent_of_the_mean_size": 2.9, "mean_absolute_difference_in_changes_between_members_as_percent_of_their_mean_size": 61.9}, "PBEsol against r²SCAN+rVV10": {"on_each_member's_sign": {"agree": 4, "disagree": 0}, "on_each_pair's_order": {"agree": 3, "disagree": 0, "too_close_to_tell": 3}, "mean_difference": 0.9, "mean_absolute_difference_as_percent_of_the_mean_size": 4.9, "mean_absolute_difference_in_changes_between_members_as_percent_of_their_mean_size": 0.0}, "LDA against r²SCAN+rVV10": {"on_each_member's_sign": {"agree": 4, "disagree": 0}, "on_each_pair's_order": {"agree": 3, "disagree": 0, "too_close_to_tell": 3}, "mean_difference": -0.2, "mean_absolute_difference_as_percent_of_the_mean_size": 1.1, "mean_absolute_difference_in_changes_between_members_as_percent_of_their_mean_size": 66.7}, "HSE06 against r²SCAN+rVV10": {"on_each_member's_sign": {"agree": 4, "disagree": 0}, "on_each_pair's_order": {"agree": 2, "disagree": 0, "too_close_to_tell": 4}, "mean_difference": -0.025, "mean_absolute_difference_as_percent_of_the_mean_size": 1.2, "mean_absolute_difference_in_changes_between_members_as_percent_of_their_mean_size": 109.5}}}]}